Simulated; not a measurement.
{"material": "amorphous As₁₆Te₅₈Se₂₆", "nominal_atomic_percent": {"As": 16.0, "Se": 26.0, "Te": 58.0}, "how_its_cells_were_made": "A learned potential (a NEP) cooled 6 melts of about 100 atoms (starting temperature 1200 K) at 0.7 K/ps, under 0.3 GPa, and another, PET-MAD, annealed them. VASP, in r²SCAN+rVV10 without spin, then relaxed each glass's atoms and volume at 0 K. The melts were cooled under a load, which was chosen to bring six trial glasses near their measured densities. So fast a quench leaves more disorder than a real glass has, and the composition may really crystallise or unmix.", "cells": 6, "density": {"method": "The volume that VASP's r²SCAN+rVV10 gave after the learned potential's quench.", "known_error": "It was about 4% under the measured density in 32 chalcogenide glasses and films.", "g_per_cm3": 5.28}, "thermal_conductivity": {"method": "Calculated by the harmonic theory of Allen and Feldman, in r²SCAN+rVV10 without spin, by our plane-wave PAW DFT code. That relaxed each cell's atoms again at its volume, to 0.003 eV/Å, and found its force constants by perturbation theory, at 300 eV and Γ. They were interpolated to 4×4×4 wavevectors, with the long-ranged forces of the Born charges. Those forces are left out in cells 2, 4, 5 and 6, and the levels there are smeared by 0.05 eV. A mode's diffusivity sums its couplings to the others by the heat flux, and we gave that sum's delta function a Gaussian's standard deviation of 0.28 to 0.29 meV, which is four spacings of the lower half of the modes. The modes have Bose–Einstein statistics, and the structure is frozen at every temperature. Anharmonicity, the long free paths of sound waves, any electrons' heat and a film's interfaces are left out.", "known_error": "It usually reads low, and it failed its check on changes. For about 35 chalcogenide glasses and films at room temperature, it gave a median of about 0.75 of the measured value, and 0.6 to 1.15 for eight in ten. Most bulk selenides read about 0.7, as did Ge₂Sb₂Te₅, the best-measured film, while one laboratory's films and two Te-rich glasses mostly read high. It followed the changes among bulk Ge–Ga–Se glasses, but among like tellurides it did worse than assuming none. Other temperatures are unchecked, and many such glasses soften or crystallise below 600 K.", "numerical_tests": "In tests on about ten chalcogenide cells, another k-point moved the value at 300 K by up to 4%, and the recommended 500 eV by about 1% at most. Leaving out the Born charges' forces lowered it by 2 to 6%. VASP's force constants, with our own sum, gave 7% more in one cell. Twice the atoms moved GeSe₂'s by −1 ± 3%.", "at_300_k_w_per_m_k": 0.137, "its_standard_error_over_the_cells": 0.003, "by_cell_at_300_k_w_per_m_k": {"1": 0.143, "2": 0.133, "3": 0.134, "4": 0.146, "5": 0.135, "6": 0.129}, "thermal_diffusivity_at_300_k_mm2_per_s": 0.114, "by_temperature_w_per_m_k": {"100 K": 0.129, "150 K": 0.134, "200 K": 0.135, "250 K": 0.136, "300 K": 0.137, "400 K": 0.137, "500 K": 0.137, "600 K": 0.138}, "notes_on_the_results": {"cautions": ["Cell 4: Its response to a field was very uneven, or off by over 10% by the program's estimate, so it was run again without the field."]}}, "minimum_thermal_conductivity": {"method": "Cahill and Pohl's formula, for comparison, with the speeds of sound from Voigt's averages of VASP's r²SCAN+rVV10 elastic constants. For those a learned potential proposed how the ions follow a strain.", "known_error": "It reads high. For about 35 chalcogenides, the value at 300 K was a median 1.3 times the measured one, and 1.1 to 2.1 for eight in ten. Such cells' Young's moduli average about 14% under the measured ones, so the speeds are probably a little low.", "longitudinal_and_transverse_speeds_km_per_s": [2.13, 1.13], "at_300_k_w_per_m_k": 0.23, "at_high_temperature_w_per_m_k": 0.23}, "thermodynamics": {"method": "Our harmonic sums over the same r²SCAN+rVV10 modes of our DFT code, at constant volume.", "known_error": "They weren't checked against measurements. They leave out anharmonicity, expansion, the glass transition and the configurational entropy.", "heat_capacity_j_per_g_k": {"100 K": 0.188, "150 K": 0.21, "200 K": 0.22, "250 K": 0.225, "300 K": 0.227, "400 K": 0.23, "500 K": 0.232, "600 K": 0.232}, "vibrational_entropy_at_300_k_j_per_k_and_mole_of_atoms": 48.3, "zero_point_energy_mev_per_atom": 19.7}, "vibrations": {"method": "Our sums over the same harmonic r²SCAN+rVV10 modes and Allen–Feldman diffusivities of our DFT code, with the cells pooled. A participation ratio is 1 where all atoms share a mode's energy equally.", "known_error": "They weren't checked against measurements. In four cells of various glasses, VASP's wavenumbers agreed within about 5 cm⁻¹ (root mean square). So small a cell describes the lowest band poorly, and overstates a localised mode's participation ratio.", "columns": ["per cent of the modes", "their mean diffusivity in mm²/s", "per cent of the conductivity at 300 K", "their mean participation ratio at Γ", "per cent of the infrared intensity at Γ, by the Born charges of cells 1 and 3"], "by_wavenumber_per_cm": {"0 to 20": [4.1, 0.402, 14.8, 0.44, 2.2], "20 to 40": [12.8, 0.25, 28.8, 0.48, 6.0], "40 to 60": [14.6, 0.177, 23.2, 0.48, 8.2], "60 to 80": [14.4, 0.126, 16.2, 0.43, 11.9], "80 to 100": [11.5, 0.085, 8.7, 0.34, 12.4], "100 to 120": [6.9, 0.051, 3.1, 0.2, 11.8], "120 to 140": [5.6, 0.029, 1.4, 0.15, 7.7], "140 to 160": [6.5, 0.027, 1.5, 0.12, 9.3], "160 to 180": [6.3, 0.018, 1.0, 0.11, 6.4], "180 to 200": [5.3, 0.013, 0.6, 0.08, 7.1], "200 to 220": [4.3, 0.009, 0.3, 0.07, 7.2], "220 to 240": [3.1, 0.005, 0.1, 0.05, 3.2], "240 to 260": [3.0, 0.006, 0.1, 0.06, 3.7], "260 to 280": [1.8, 0.003, 0.0, 0.04, 3.0]}}, "run_times": ["r²SCAN+rVV10 relaxation, perturbation theory with a field and Allen–Feldman sums in our DFT code, 3 runs (100 atoms): 3,131 to 3,573 s each on 16 vCPUs (AMD EPYC).", "r²SCAN+rVV10 relaxation, perturbation theory and Allen–Feldman sums in our DFT code, 4 runs (100 atoms): 2,476 to 4,170 s each on 16 vCPUs (AMD EPYC)."]}